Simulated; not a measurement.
{"formula": "Na2LiCrF6", "space_group": "P2_1/c", "property": "Bader charges", "method": {"name": "r²SCAN+U (U = 1 eV on Cr), with Bader's analysis of the density", "program": "our DFT code", "known_error": "In our tests on over 100 crystals, our DFT code's and VASP's mean charges of an element differed by 0.01 e in the median, and by about 0.3 e at most, in perchlorates, where our DFT code's match a calculation with all the electrons."}, "notes": ["A Bader charge is not an oxidation state: in a salt it's usually smaller, and in an alloy it also counts how the atoms share the space.", "Our own script averages the atoms' charges, and gives any maximum of the density on a bond between two like atoms of a non-metal or metalloid to those atoms.", "The remaining notes are on the crystal's structure and ground state.", "In our tests on five chlorides and bromides, the gap in r²SCAN with a U was up to 1.5 eV too narrow. We have tested no fluoride, whose gap may be several eV too narrow.", "r²SCAN+U can choose the wrong magnetic order, or give one to a crystal that really has none."], "caution": "The crystal's structure or ground state is in some doubt; see the notes after the results.", "values": {"mean_charges_e": {"Na": 0.91, "Li": 0.92, "Cr": 2.04, "F": -0.8}, "mean_basin_volumes_Å3": {"Na": 8.0, "Li": 2.9, "Cr": 7.4, "F": 13.8}}, "structure": {"cell": {"a": 5.289, "b": 5.463, "c": 9.198, "beta": 124.75}, "sites": [["Na", "4e", 0.2336, 0.0563, 0.7488], ["Li", "2a", 0, 0, 0], ["Cr", "2d", 0.5, 0, 0.5], ["F", "4e", 0.161, 0.196, 0.4526], ["F", "4e", 0.2573, 0.7117, 0.4487], ["F", "4e", 0.3518, 0.03, 0.2567]], "relaxed_in": "r²SCAN+U (U = 1 eV on Cr)", "starting_structure": "a calculated one from the Alexandria database"}, "ground_state": {"method": "r²SCAN+U", "program": "our DFT code", "energy_above_hull_meV_per_atom": 2, "magnetic_order": "ferromagnetic", "kind_of_order_is_decided_in_this_method": false}, "notes_on_the_results": {"notes": ["The remaining notes are on the crystal's structure and ground state.", "Learned potentials relaxed some other structures of this formula and put them higher, and DFT didn't calculate them, so one may still be lower.", "The magnetic order is undecided, since the lowest states are too close to rank with confidence.", "The gap depends on the order: in r²SCAN+U and on the same k-points, another state, with opposed spins and no net moment, has a gap that is 0.08 eV wider."]}, "run_times": {"this_property": ["Our DFT code, r²SCAN+U single point with Bader charges (20 atoms, 200 k-points, spin-polarised): 24 s on 16 vCPUs (Intel Xeon)."]}}